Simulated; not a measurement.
{"material": "amorphous SiO₂/largely crystalline HfO₂ with an oxide layer of 50% Ca and 50% Y", "family": "dipole layers between amorphous silica and largely crystalline hafnia", "design": {"dopant": "Ca", "codopant": "Y", "share": 50}, "added_cations_1e14_per_cm2": {"Ca": 3.63, "Y": 3.63}, "method": "Learned potentials made this structure. NEP89 quenched the two films, and PET-MAD relaxed them, and then, with every mass set to 25 u, melted the middle of the stack at 5000 K, held it at 3200 K for 4.5 ps, cooled it to 1400 K in 9 ps and then to 100 K, and relaxed it. r²SCAN at 500 eV (PAW, Γ point, dipole correction) then relaxed it for up to 12 steps, towards 0.12 eV/Å. Atoms tagged 0 stayed where the potentials put them, and those tagged 2 moved as one body. The undoped stacks' and crystalline oxides' values were calculated beforehand in the DFT code, with the same PAW files. A threshold shift is the vacuum step of a blank, which is the same stack with a layer of HfO₂, less this stack's.", "check_against_measurements": "This method missed its check: for six elements, differences between mean shifts were 0.32 V off, where 0.25 was allowed and predicting no change gives 0.44. That supports a large change's direction, and not its size. The other quantities are unchecked. No measured shift was compared for Ca. Measured with Y alone, in other stacks: −0.14 V for 0.1 nm of its oxide, and −0.22 V for 0.7 nm (Zheng et al., IEEE Transactions on Electron Devices, 2022).", "limits": "There is no silicon channel, gate metal or fixed charge, and the layer was put at the interface by hand. The potentials have no explicit long-range electrostatics. PET-MAD's energies favour large dipoles more than r²SCAN's do, so it probably exaggerates differences between layers. The slab's free faces can set its gap. The melt's height is fixed by an assumed volume for each oxide, which the added thickness mostly repeats.", "note": "This is one small glass. Its step scatters from glass to glass by 0.6 to 1.2 V, depending on the layer, so only the mean of many is a prediction. A state's shares are as the DFT code divides it among the atoms, and another division would give other shares.", "zero_of_the_shifts": "The blank only adds HfO₂ to HfO₂, which should shift nothing, yet its vacuum step lies 0.26 ± 0.05 V from that of the stack with no layer, for an unknown cause. So the zero of these shifts is unsure by about that much, and those from the blank were mostly more negative than the measured ones.", "threshold_shift_of_all_cells_V": {"mean": -0.735, "standard_error": 0.08, "cells": 128, "mean_from_the_stack_with_no_layer": -0.47}, "r2SCAN": {"vacuum_step_hafnia_less_silica_eV": -0.995, "slab_gap_eV": 4.081, "highest_filled_state_shares": {"O": 0.94, "Si": 0.0, "Hf": 0.04, "Y": 0.01, "Ca": 0.01}, "lowest_empty_state_shares": {"O": 0.47, "Si": 0.01, "Hf": 0.47, "Y": 0.02, "Ca": 0.03}, "threshold_shift_V": -0.295, "largest_force_left_eV_per_angstrom": 0.357, "dopants": {"Ca": {"effective_coordination_number": 4.73, "oxygen_bond_angstrom": 2.325, "share_of_its_oxygens_on_Si": 0.62, "share_of_its_oxygens_on_Hf": 0.44}, "Y": {"effective_coordination_number": 5.06, "oxygen_bond_angstrom": 2.283, "share_of_its_oxygens_on_Si": 0.44, "share_of_its_oxygens_on_Hf": 0.5}}, "Si_O_Si_bridges": 42, "oxygens_on_one_Si": 12, "O_O_bonds": 0}, "structure_from_the_learned_potentials": {"cell_angstrom": [10.5, 10.5, 29.0], "elements": "O Si O Si O O O Si Si Si Si O O O O O O O Si O O O O O O O O Si Si O O O Si Si Si Si O O O O O Si O Si Si O O Si O O O Si Si Si O O Si O O O O O O O O O O Si Si O O Si O O O Hf Hf O O O O Hf Hf O O Hf O O O Hf Hf O Hf O O O O O O Hf Hf Hf O Hf Hf O O O O O O O O O Hf Hf Hf O O O O Hf Hf O O O Hf O O Hf O Hf Hf O Hf O O O O Hf O O O O Y O O Y Y O O O O O Y O Ca O Ca Ca O Ca", "tags": "000111001000100001110011001000101100001100001110000111111100111110111110122111221122221221111121112222111211111111122221222222111121212122122222111111111111111111", "positions_angstrom": [[5.39, 8.342, 5.851], [2.246, 3.444, 5.935], [2.34, 6.485, 7.919], [7.312, 0.211, 13.456], [10.468, 4.966, 11.597], [7.732, 1.569, 12.552], [1.194, 2.421, 5.217], [0.856, 8.887, 6.433], [7.469, 3.796, 9.923], [4.861, 2.137, 6.549], [2.404, 6.354, 6.29], [0.125, 1.775, 7.542], [10.008, 9.096, 10.242], [1.341, 10.381, 5.996], [5.27, 7.155, 8.166], [6.27, 3.005, 6.561], [5.158, 4.375, 8.41], [3.786, 3.245, 10.554], [1.175, 1.338, 11.327], [4.75, 5.458, 11.407], [3.773, 2.955, 5.642], [7.704, 4.504, 8.445], [0.751, 0.503, 16.123], [2.681, 4.829, 12.841], [3.962, 6.274, 5.921], [1.108, 8.76, 8.031], [2.076, 8.149, 10.302], [6.443, 4.4, 7.414], [5.823, 9.786, 6.464], [7.312, 9.922, 5.876], [7.938, 0.158, 10.414], [1.628, 7.661, 5.695], [6.176, 5.542, 12.145], [8.579, 1.426, 11.161], [0.986, 2.712, 8.522], [5.941, 8.342, 9.022], [6.418, 5.698, 6.422], [5.719, 9.681, 8.093], [6.727, 0.983, 14.741], [0.505, 8.087, 12.509], [4.353, 1.982, 8.1], [0.433, 1.247, 6.039], [5.031, 0.62, 5.991], [8.786, 10.09, 6.428], [0.895, 8.902, 11.169], [5.285, 8.485, 10.491], [6.302, 9.747, 12.622], [1.553, 7.498, 8.932], [9.752, 8.802, 6.165], [9.444, 0.815, 5.576], [1.853, 4.984, 5.6], [3.329, 4.632, 11.375], [0.629, 5.117, 10.145], [5.547, 8.384, 12.118], [1.636, 10.288, 11.59], [1.659, 2.302, 12.476], [10.045, 1.592, 16.374], [8.655, 2.814, 10.368], [0.121, 3.906, 9.169], [8.699, 10.322, 8.044], [7.589, 8.272, 9.283], [7.321, 4.928, 11.106], [6.23, 2.734, 9.927], [0.274, 6.55, 9.427], [1.472, 1.782, 9.778], [2.088, 3.343, 7.534], [2.252, 5.189, 10.289], [8.626, 9.535, 9.466], [4.762, 3.046, 9.283], [10.075, 1.125, 11.594], [8.568, 9.792, 13.966], [5.295, 6.881, 6.565], [8.968, 0.465, 19.943], [7.756, 0.58, 23.779], [7.428, 9.33, 21.965], [4.478, 5.755, 19.586], [7.496, 0.675, 18.638], [0.871, 7.586, 20.192], [10.197, 0.585, 23.728], [4.9, 9.336, 21.769], [0.502, 6.34, 17.861], [2.739, 4.075, 16.899], [1.066, 4.08, 22.254], [2.506, 4.078, 23.781], [4.947, 7.584, 23.727], [8.902, 5.83, 23.354], [0.294, 2.223, 17.765], [7.756, 4.08, 23.783], [2.179, 2.33, 21.966], [10.08, 2.309, 19.723], [7.449, 7.498, 18.472], [1.281, 9.216, 18.122], [7.04, 4.083, 18.263], [6.054, 0.596, 20.158], [2.506, 0.579, 23.78], [8.518, 5.545, 18.487], [8.598, 1.014, 16.874], [0.944, 0.699, 19.925], [7.428, 2.331, 21.967], [3.651, 5.829, 23.355], [3.652, 9.328, 23.354], [6.316, 4.081, 22.255], [1.291, 4.591, 15.634], [10.195, 5.978, 19.645], [10.129, 9.195, 19.579], [2.178, 9.33, 21.966], [3.643, 7.799, 19.037], [6.068, 7.562, 20.101], [3.645, 7.213, 15.992], [0.47, 4.098, 20.075], [4.326, 4.286, 15.914], [6.105, 4.232, 20.088], [3.572, 0.326, 19.244], [6.215, 9.421, 18.11], [4.544, 2.204, 19.514], [1.065, 0.58, 22.255], [8.902, 2.33, 23.356], [10.197, 4.085, 23.724], [10.151, 2.337, 21.77], [8.324, 2.718, 19.004], [7.757, 7.58, 23.78], [1.066, 7.58, 22.252], [8.902, 9.33, 23.355], [2.506, 7.578, 23.778], [10.15, 9.339, 21.768], [10.15, 5.839, 21.769], [4.849, 9.259, 19.622], [8.68, 9.218, 18.101], [8.879, 7.578, 19.926], [2.208, 7.43, 17.375], [2.178, 5.828, 21.966], [1.832, 0.666, 18.076], [6.316, 7.58, 22.254], [3.066, 2.24, 17.728], [6.315, 0.579, 22.254], [7.246, 4.292, 16.271], [7.429, 5.829, 21.968], [10.197, 7.585, 23.725], [5.84, 5.894, 18.052], [3.651, 2.329, 23.356], [4.901, 2.336, 21.772], [4.946, 4.084, 23.727], [4.947, 0.581, 23.726], [4.9, 5.838, 21.77], [9.786, 6.057, 16.037], [6.689, 7.12, 12.256], [9.314, 5.152, 14.098], [5.607, 5.954, 15.75], [0.705, 3.911, 13.568], [7.627, 7.27, 16.401], [5.992, 2.231, 18.134], [0.844, 7.629, 15.55], [3.641, 3.928, 19.763], [6.293, 4.88, 13.61], [7.631, 3.192, 14.517], [2.959, 5.628, 18.107], [0.284, 9.533, 14.343], [9.767, 2.518, 15.078], [2.606, 6.954, 13.939], [9.138, 6.578, 12.304], [4.323, 7.987, 13.027], [7.542, 9.558, 16.007]]}, "structure_after_r2SCAN": {"cell_angstrom": [10.5, 10.5, 29.0], "elements": "O Si O Si O O O Si Si Si Si O O O O O O O Si O O O O O O O O Si Si O O O Si Si Si Si O O O O O Si O Si Si O O Si O O O Si Si Si O O Si O O O O O O O O O O Si Si O O Si O O O Hf Hf O O O O Hf Hf O O Hf O O O Hf Hf O Hf O O O O O O Hf Hf Hf O Hf Hf O O O O O O O O O Hf Hf Hf O O O O Hf Hf O O O Hf O O Hf O Hf Hf O Hf O O O O Hf O O O O Y O O Y Y O O O O O Y O Ca O Ca Ca O Ca", "tags": "000111001000100001110011001000101100001100001110000111111100111110111110122111221122221221111121112222111211111111122221222222111121212122122222111111111111111111", "positions_angstrom": [[5.39, 8.342, 5.851], [2.246, 3.444, 5.935], [2.34, 6.485, 7.919], [7.075, 0.348, 13.247], [10.493, 5.012, 11.537], [7.576, 1.678, 12.367], [1.194, 2.421, 5.217], [0.856, 8.887, 6.433], [7.477, 3.764, 9.894], [4.861, 2.137, 6.549], [2.404, 6.354, 6.29], [0.125, 1.775, 7.542], [10.011, 9.111, 10.18], [1.341, 10.381, 5.996], [5.27, 7.155, 8.166], [6.27, 3.005, 6.561], [5.158, 4.375, 8.41], [3.773, 3.256, 10.532], [1.141, 1.382, 11.33], [4.774, 5.517, 11.177], [3.773, 2.955, 5.642], [7.704, 4.504, 8.445], [0.449, 0.678, 15.818], [2.716, 4.93, 12.728], [3.962, 6.274, 5.921], [1.108, 8.76, 8.031], [2.083, 8.168, 10.291], [6.443, 4.4, 7.414], [5.823, 9.786, 6.464], [7.312, 9.922, 5.876], [7.927, 0.124, 10.411], [1.628, 7.661, 5.695], [6.15, 5.583, 12.004], [8.564, 1.429, 11.099], [0.986, 2.712, 8.522], [5.941, 8.342, 9.022], [6.418, 5.698, 6.422], [5.719, 9.681, 8.093], [6.428, 1.138, 14.481], [0.468, 8.124, 12.414], [4.353, 1.982, 8.1], [0.433, 1.247, 6.039], [5.031, 0.62, 5.991], [8.786, 10.09, 6.428], [0.887, 8.951, 11.103], [5.206, 8.46, 10.457], [6.075, 9.802, 12.504], [1.553, 7.498, 8.932], [9.752, 8.802, 6.165], [9.444, 0.815, 5.576], [1.853, 4.984, 5.6], [3.351, 4.692, 11.279], [0.648, 5.132, 10.094], [5.527, 8.335, 12.068], [1.612, 10.327, 11.561], [1.629, 2.364, 12.448], [9.779, 1.788, 16.054], [8.68, 2.763, 10.231], [0.121, 3.906, 9.169], [8.699, 10.322, 8.044], [7.58, 8.258, 9.291], [7.349, 4.876, 11.092], [6.225, 2.721, 9.914], [0.257, 6.569, 9.4], [1.45, 1.779, 9.774], [2.088, 3.343, 7.534], [2.268, 5.218, 10.183], [8.613, 9.526, 9.446], [4.76, 3.046, 9.275], [10.036, 1.136, 11.622], [8.348, 9.964, 13.747], [5.295, 6.881, 6.565], [8.576, 0.732, 19.544], [7.341, 0.832, 23.395], [7.013, 9.582, 21.582], [4.099, 6.109, 19.189], [7.126, 0.959, 18.246], [0.466, 7.808, 19.796], [9.782, 0.837, 23.344], [4.484, 9.589, 21.386], [0.002, 6.52, 17.466], [2.747, 4.251, 16.801], [0.65, 4.332, 21.87], [2.09, 4.331, 23.397], [4.531, 7.837, 23.344], [8.486, 6.082, 22.97], [-0.016, 2.436, 17.435], [7.341, 4.332, 23.399], [1.763, 2.582, 21.583], [9.657, 2.574, 19.336], [7.06, 7.751, 18.181], [0.928, 9.429, 17.785], [6.522, 4.344, 17.813], [5.701, 0.858, 19.78], [2.091, 0.831, 23.397], [8.036, 5.828, 18.215], [8.292, 1.282, 16.499], [0.542, 0.939, 19.581], [7.013, 2.584, 21.583], [3.235, 6.082, 22.972], [3.236, 9.581, 22.97], [5.9, 4.334, 21.872], [1.478, 4.675, 15.375], [9.762, 6.213, 19.282], [9.753, 9.443, 19.211], [1.763, 9.582, 21.582], [3.299, 8.063, 18.725], [5.691, 7.826, 19.759], [3.298, 7.362, 15.708], [0.068, 4.346, 19.71], [4.573, 4.466, 16.172], [5.695, 4.458, 19.708], [3.18, 0.545, 19.001], [5.864, 9.679, 17.751], [4.216, 2.382, 19.132], [0.649, 0.832, 21.871], [8.487, 2.583, 22.972], [9.782, 4.338, 23.341], [9.736, 2.59, 21.386], [7.921, 3.033, 18.591], [7.341, 7.832, 23.396], [0.65, 7.833, 21.869], [8.486, 9.582, 22.971], [2.09, 7.831, 23.395], [9.734, 9.592, 21.385], [9.734, 6.091, 21.385], [4.479, 9.514, 19.264], [8.361, 9.428, 17.706], [8.477, 7.862, 19.615], [1.7, 7.617, 16.984], [1.763, 6.081, 21.582], [1.489, 0.868, 17.768], [5.9, 7.832, 21.871], [2.827, 2.295, 17.32], [5.9, 0.832, 21.87], [7.416, 4.571, 15.992], [7.013, 6.082, 21.584], [9.782, 7.838, 23.341], [5.505, 6.285, 17.717], [3.236, 2.582, 22.972], [4.485, 2.588, 21.388], [4.531, 4.336, 23.343], [4.531, 0.834, 23.343], [4.484, 6.091, 21.387], [9.051, 6.149, 15.84], [6.738, 7.144, 12.078], [9.192, 5.313, 13.876], [5.234, 6.373, 15.336], [0.64, 4.002, 13.501], [7.197, 7.497, 16.019], [5.646, 2.416, 17.726], [0.577, 7.81, 15.261], [3.319, 4.134, 19.05], [6.094, 4.964, 13.477], [7.411, 3.292, 14.318], [2.508, 5.949, 17.856], [0.047, 9.673, 14.137], [9.584, 2.712, 14.747], [2.3, 7.055, 13.704], [9.12, 6.635, 12.087], [4.465, 7.745, 13.106], [7.246, 9.748, 15.733]]}, "run_times": ["melt and quench of 2 cells with the learned potential PET-MAD, 64 runs (162 atoms): 2,284 to 5,014 s each on 4 vCPUs (AMD EPYC, Intel Xeon).", "r²SCAN relaxation, 128 runs (162 atoms): 101 to 951 s each on 16 vCPUs (AMD EPYC, Intel Xeon).", "HSE06 single point, 4 runs (162 atoms): 421 to 576 s each on 16 vCPUs (AMD EPYC)."]}